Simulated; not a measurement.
{"formula": "Nb2Ru3Pt3", "space_group": "Pmmm", "property": "plasma frequency and Fermi velocity", "method": {"name": "r²SCAN", "program": "The DFT code and BoltzTraP2 26.3.1", "known_error": "In our tests on 28 metals, its plasma frequencies missed the measured ones by 13% in the median and were mostly too high, most of all in the magnets Fe and FeSn, at 1.7 and 2.6 times the measured."}, "notes": ["BoltzTraP2 interpolated the bands from 729 irreducible k-points. The sums over the Fermi surface are at 300 K, without spin–orbit coupling. The plasma frequency is Drude's, unscreened. All electrons are taken to have one mean free path λ, which isn't calculated. Correlations that make electrons heavier are left out."], "values": {"plasma_frequency_eV": 4.98, "rms_fermi_velocity_1e5_m_per_s": 5.77, "resistivity_times_mean_free_path_1e-16_ohm_m2": 12.1, "lowest_plasma_frequency_eV": 4.06, "highest_plasma_frequency_eV": 5.64, "resistivity_times_mean_free_path_along_best_axis_1e-16_ohm_m2": 9.65, "resistivity_times_mean_free_path_along_worst_axis_1e-16_ohm_m2": 18.4}, "structure": {"cell": {"a": 3.904, "b": 3.987, "c": 7.674}, "sites": [["Nb", "2q", 0, 0, 0.2426], ["Ru", "1b", 0.5, 0, 0], ["Ru", "1d", 0.5, 0, 0.5], ["Ru", "1e", 0, 0.5, 0], ["Pt", "1g", 0, 0.5, 0.5], ["Pt", "2t", 0.5, 0.5, 0.249]], "relaxed_in": "r²SCAN", "starting_structure": "a calculated one from the Alexandria database"}, "ground_state": {"method": "r²SCAN", "program": "dft", "energy_above_hull_meV_per_atom": 0, "magnetic_order": "none"}, "notes_on_the_results": {"notes": ["The plasma frequency is 5.64 eV along b, 5.12 along a and 4.06 along c, with a root mean square of 4.98. On their own k-mesh, these sums have 0.43 states per eV and atom at the Fermi level.", "The resistivity times λ is 9.65 × 10⁻¹⁶ Ω m² along b, 11.1 along a and 18.4 along c, with a harmonic mean of 12.1."]}, "run_times": {"this_property": ["r²SCAN single point with band energies (8 atoms, 392 k-points, bands at 117 k-points): 16 s on 4 vCPUs (AMD EPYC).", "r²SCAN single point with band energies, 4 runs (8 atoms, 392 k-points): from 9 s (bands at 300 k-points) to 13 s (bands at 320 k-points) on 16 vCPUs (AMD EPYC), summing to 46 s.", "BoltzTraP2, band interpolation and Boltzmann transport, 3 runs (8 atoms): from 6 s (8 bands, 117 irreducible k-points) to 9 s (9 bands, 729 irreducible k-points) on 4 vCPUs (AMD EPYC), summing to 23 s.", "Together these used 15 vCPU-minutes."]}}